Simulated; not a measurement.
{"formula": "CaCuP", "space_group": "P6_3/mmc", "property": "point defect", "of": {"defect": "interstitial Cu"}, "method": {"name": "r²SCAN supercell at one k-point, searched from several starting structures in PBEsol, corrected for its size, and set against HSE06's band edges", "program": "VASP 6.6.1, with our DFT code for the band edges and the permittivity, and pydefect 0.10.1 for the correction", "known_error": "This sort of defect wasn't checked systematically, but donors' levels deeper than 0.1 eV were 0.4 eV from measured ones on average, and anion vacancies' 0.6 eV; formation energies were 0.5 eV off for Schottky and Frenkel pairs, nearly all in halides, and a like calculation of neutral oxygen vacancies was 0.8 eV off; those tests had no host whose gap r²SCAN closes."}, "notes": ["Charges from +3 to −1 were calculated, in a supercell of 48 atoms whose images lie 10.5 Å apart. There, at one mean-value k-point, away from Γ, VASP relaxed nine defect structures with PBEsol, and then, with r²SCAN, the best at each charge that the defect held. A relaxation stops, often at its first step in the second functional, once it is predicted to gain under 4 meV more in the first or 8 meV in the second, and that gain is counted. One that runs out of steps may have up to 50 meV left. The size correction (after Kumagai and Oba) uses a static permittivity of 16.1 to 19.3 by axis, from our DFT code's perturbation theory with r²SCAN. That functional gives this crystal next to no gap, so the permittivity is a rough one, from a coarse k-mesh that avoids the points of high symmetry, and with the response to a field in HSE06.", "Where Cu has a partly filled d or f shell, its levels are less sure, since r²SCAN misplaces such a shell."], "caution": "Some of these results are doubtful; see the notes after them.", "structure": {"cell": {"a": 4.01, "c": 7.895}, "sites": [["Ca", "2a", 0, 0, 0], ["Cu", "2c", "1/3", "2/3", 0.25], ["P", "2d", "1/3", "2/3", 0.75]], "relaxed_in": "r²SCAN", "starting_structure": "a calculated one from the Materials Project"}, "values": {"host_band_gap_eV": 0.41, "stable_charges": [1, 0], "transition_levels": [{"charges": "+1/0", "above_valence_band_eV": 0.38, "below_conduction_band_eV": 0.03, "kind": "shallow donor"}], "formation_energy_with_fermi_level_at_valence_band_top_eV": {"+1": 2.61, "0": 2.98}, "formation_energy_with_fermi_level_in_mid_gap_eV": 2.81, "growth_for_these_energies": {"favours_the_defect": "most", "chemical_potentials_from_elements_at_0_K_eV": {"Cu": 0.0}, "in_equilibrium_with": ["elemental Cu"]}, "opposite_growth": {"chemical_potentials_from_elements_at_0_K_eV": {"Cu": -0.42}, "in_equilibrium_with": ["solid CaP from the Materials Project"], "adds_to_formation_energy_eV": 0.42}}, "ground_state": {"method": "r²SCAN", "program": "our DFT code", "energy_above_hull_meV_per_atom": 0, "magnetic_order": "none"}, "notes_on_the_results": {"notes": ["Aligned by the mean electrostatic potential, HSE06's valence-band top lies 0.32 eV below r²SCAN's, and its conduction-band bottom 0.12 eV above r²SCAN's, whose bands overlap by 0.03 eV with the supercell's settings. Since its bands meet or nearly do, r²SCAN's edges needn't be the same states as HSE06's, so whatever rests on them is rough. Unless it is said below, a deep level stays put while those edges move, so its depth changes by that edge's shift.", "The level (+1/0) is shallow: no deeper state of its electron was found by a search that began in PBEsol, and a hydrogen-like model with a calculated band mass of 0.75 free-electron masses binds it by roughly 0.035 eV.", "At a charge of +1, it has 2 P at 2.19 to 2.38 Å, 2 Cu at 2.30 to 2.50 Å and 2 Ca at 2.51 Å.", "Only its likeliest places were calculated, so a lower one may have been missed. With so narrow a gap in r²SCAN the bands are far from parabolic, so the band mass is rough, and so is a shallow level's depth. Only the nearest neighbours are listed, so longer bonds may be left out.", "The remaining notes are on the crystal's structure and ground state.", "The ground state's bands, in r²SCAN, touch or overlap only slightly, and that functional can close a real gap."]}, "run_times": {"this_property": ["Our DFT code, r²SCAN single point (6 atoms, 108 k-points): 5 s on 4 vCPUs (AMD EPYC).", "Our DFT code, HSE06 single point with band energies (6 atoms, 196 k-points, bands at 2 k-points): 32 s on 16 vCPUs (AMD EPYC).", "Our DFT code, r²SCAN single point with band energies (6 atoms, 196 k-points, bands at 4 k-points): 7 s on 4 vCPUs (AMD EPYC).", "Our DFT code, r²SCAN DFPT permittivity and Born charges with their ground state (6 atoms, 108 k-points): 2.4 min on 4 vCPUs (AMD EPYC).", "Our DFT code, HSE06 DFPT permittivity and Born charges with their ground state (6 atoms, 108 k-points): 12 min on 16 vCPUs (AMD EPYC).", "Our DFT code, r²SCAN DFPT Γ-point phonons with their ground state (6 atoms, 108 k-points): 7.9 min on 4 vCPUs (AMD EPYC).", "pydefect, finite-size charge corrections, 9 runs: 2 to 4 s each on 4 vCPUs (AMD EPYC), summing to 23 s.", "Its runs, timed or not, include those on the perfect crystal, and any on an element, but not those behind its hull of competing phases."]}}